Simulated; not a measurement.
{"formula": "HgCr2S4", "space_group": "Fd-3m", "property": "refractive index and optical absorption", "method": {"name": "r²SCAN by independent particles, moved to HSE06's gap, without excitons, local fields, phonons or spin–orbit coupling", "program": "dft", "known_error": "We have no test on magnets, and in our tests on 54 other crystals with direct gaps over 1.2 eV, it missed the refractive index measured below the gap by 3% on average."}, "notes": ["HSE06 can open a false gap in a magnetic chalcogenide, pnictide or intermetallic compound of V, Cr, Fe, Co or Ni that is really a metal, or make a real gap far too wide: in one of our tests three times the measured one.", "The onsets share the error of HSE06's gap. In our tests on 44 magnetic insulators of 3d metals, HSE06 missed the measured gap, mostly an edge of absorption, by 0.7 eV on average, and was usually too wide.", "The remaining notes are on the crystal's structure and ground state.", "r²SCAN can choose the wrong magnetic order, or give one to a crystal that really has none."], "caution": "Some of these results are doubtful; see the notes after them.", "values": {"refractive_index_at_long_wavelengths": 2.95, "electronic_permittivity": 8.68, "refractive_index_at_589_nm": 3.34, "abbe_number": null, "onset_of_direct_absorption_at_1_per_μm_eV": 1.24, "onset_above_band_gap_eV": 0.23, "onset_of_direct_absorption_at_10_per_μm_eV": 2.47, "direct_absorption_at_589_nm_per_μm": 1.9, "efficiency_of_an_ideal_solar_cell_0.5_μm_thick_by_direct_absorption_percent": 22.7}, "measured": ["The measured electronic permittivity is about 7, at room temperature, by far-infrared reflectivity, on a polycrystal (Rudolf et al., arXiv:0707.3776, 2007).", "Measured: electronic permittivity 7 (normal cubic spinel, ceramic, 300 K, far-infrared reflectivity fit).", "Measured: electronic permittivity 7.4 (far-infrared spectra)."], "structure": {"origin_choice": 2, "cell": {"a": 10.295}, "sites": [["Hg", "8a", 0.125, 0.125, 0.125], ["Cr", "16d", 0.5, 0.5, 0.5], ["S", "32e", 0.2658, 0.2658, 0.2658]], "relaxed_in": "r²SCAN", "starting_structure": "a calculated one from the Materials Project"}, "ground_state": {"method": "r²SCAN", "program": "dft", "energy_above_hull_meV_per_atom": 0, "magnetic_order": "ferromagnetic"}, "notes_on_the_results": {"notes": ["Every transition is moved up by 0.67 eV, which makes the least direct gap 1.17 eV, as in HSE06. The band gap in HSE06 is 1.01 eV, and without a phonon or the flip of a spin nothing is absorbed between the two.", "The transition across r²SCAN's least direct gap, at Γ, is allowed: its Kane energy 2|p|²/m is 3.34 eV, as a mean over polarisations. That is summed over the 3 transitions within about 0.03 eV of the lowest.", "Up to 8 eV, the mean ε₂, smoothed, has peaks of 11 at 3.5 eV, 10 at 5.0 eV and 6.9 at 6.3 eV.", "Light of 589 nm lies above the direct gap, so the index there is the real part of a complex one, which we haven't tested and which can change fast with the wavelength. The index rises by 0.4919 from 656 to 486 nm, for an Abbe number of 4.8, which doesn't count, since the crystal absorbs at or near those wavelengths.", "Sunlight (AM1.5G) offers 47.6 mA/cm² above the band gap of 1.01 eV, of which a film 500 nm thick on a mirror, with no reflection at its front, absorbs 34.5 by direct transitions. With only the radiative loss of a perfect absorber with that gap, a film's efficiency would be 22.7%. That is as uncertain as the absorption near the edge.", "The shift exceeds the gap that it corrects, so the strength of the absorption near the edge is uncertain. Where that absorption is strong, the index is uncertain too, even at long wavelengths. In a magnet one shift for all transitions is crude, and those within an ion's own shell, which colour many such crystals, are missing.", "The remaining notes are on the crystal's structure and ground state.", "The gap depends on the magnetic order: on the k-points of the final runs in r²SCAN, an order with opposed spins at +12.2 meV per Cr has a gap about 0.8 eV wider than the given order's.", "Without a U, the gap in r²SCAN of a compound with moments on an open d shell can be several times too narrow."]}, "run_times": {"this_property": ["HSE06 single point with band energies (14 atoms, 3×3×3 k-mesh, bands at 4 k-points, spin-polarised): 29 s on 16 vCPUs (AMD EPYC).", "r²SCAN single point with independent-particle optics, 2 runs (14 atoms, 6×6×6 k-mesh, spin-polarised): 81 s (1 k-point for the optics, 38 empty bands) and 9.2 min (74 empty bands) on 4 vCPUs (Intel Xeon).", "Together these used 50 vCPU-minutes."]}}